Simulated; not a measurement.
{"material": "amorphous SiO₂/largely crystalline HfO₂ with an oxide layer of Tc, at 10.9×10¹⁴ cations/cm²", "family": "thinner and thicker dipole layers between amorphous silica and largely crystalline hafnia", "design": {"dopant": "Tc", "codopant": null, "share": 50, "cations": 12}, "added_cations_1e14_per_cm2": {"Tc": 10.88}, "method": "Learned potentials made this structure. NEP89 quenched the two films, and PET-MAD relaxed them, and then, with every mass set to 25 u, melted the middle of the stack at 5000 K, held it at 3200 K for 4.5 ps, cooled it to 1400 K in 9 ps and then to 100 K, and relaxed it. r²SCAN at 500 eV (PAW, Γ point, dipole correction) then relaxed it for up to 12 steps, towards 0.12 eV/Å. Atoms tagged 0 stayed where the potentials put them, and those tagged 2 moved as one body. The undoped stacks' and crystalline oxides' values were calculated beforehand in the DFT code, with the same PAW files. A threshold shift is the vacuum step of a blank, which is the same stack with a layer of HfO₂, less this stack's. In trials with Tc alone, at eight cations a cell, no chain of bonds joined the silica to the hafnia in 8 of 11 cells. The shift of such a cell is that of two separate faces with the oxide between them, and not of a bonded gate stack. The blank's layer has as many cations as this one. What HSE06 adds to the blank is taken from a blank with eight. No cell was tested for whether bonds still join the silica to the hafnia.", "check_against_measurements": "At this dose the method failed its check. With La, Al and Y, mean shifts from the blank were 0.37 V off, where predicting no shift gives 0.29, though the three came out in the measured order. From the stack with no layer, which wasn't the check's zero, they were 0.20 V off. The measured values were interpolated or scaled from other doses, and the other elements and quantities are unchecked at this one. No measured shift was compared for Tc.", "limits": "There is no silicon channel, gate metal or fixed charge, and the layer was put at the interface by hand. The potentials have no explicit long-range electrostatics. PET-MAD's energies favour large dipoles more than r²SCAN's do, so it probably exaggerates differences between layers. The slab's free faces can set its gap. The melt's height is fixed by an assumed volume for each oxide, which the added thickness mostly repeats.", "note": "This is one small glass. Its step scatters from glass to glass by 0.6 to 1.2 V, depending on the layer, so only the mean of many is a prediction. A state's shares are as the DFT code divides it among the atoms, and another division would give other shares.", "zero_of_the_shifts": "The blank only adds HfO₂ to HfO₂, which should shift nothing, yet its vacuum step lies 0.41 ± 0.05 V from that of the stack with no layer, for an unknown cause. So the zero of these shifts is unsure by about that much, and those from the blank were mostly more negative than the measured ones.", "r2SCAN": {"vacuum_step_hafnia_less_silica_eV": -0.538, "slab_gap_eV": 0.831, "highest_filled_state_shares": {"Si": 0.0, "O": 0.91, "Hf": 0.09, "Tc": 0.0}, "lowest_empty_state_shares": {"Si": 0.02, "O": 0.48, "Hf": 0.0, "Tc": 0.5}, "threshold_shift_V": -1.085, "largest_force_left_eV_per_angstrom": 1.047, "dopants": {"Tc": {"effective_coordination_number": 3.93, "oxygen_bond_angstrom": 1.719, "share_of_its_oxygens_on_Si": 0.2, "share_of_its_oxygens_on_Hf": 0.26}}, "Si_O_Si_bridges": 42, "oxygens_on_one_Si": 13, "O_O_bonds": 0}, "structure_from_the_learned_potentials": {"cell_angstrom": [10.5, 10.5, 35.0], "elements": "Si Si O O O O Si Si O Si Si Si O O Si O O O O O Si Si Si O Si Si O O Si Si O Si O O O O O Si Si O O O O O O O O O O O Si O Si O O O Si O O O Si O O O O O O O O Si Si O O O O O Hf Hf Hf O O O Hf O O O O O Hf O Hf O Hf O O O O Hf O O Hf O Hf Hf Hf O O Hf Hf O Hf O O O O O Hf O O O O O Hf Hf Hf O Hf O Hf O O O O O O Hf O O O O O Hf O Hf O O O O Tc O O O O O Tc O Tc O Tc O O O O O O O Tc O O O O Tc Tc O Tc O Tc O O O O Tc O O O O O O O O O O O Tc Tc O O O", "tags": "111011101000100000101010100111110001000011100110010010100101111001100101112111111212122221212121122212221112112222121112212121122211112222221121111111111111111111111111111111111111111111111111111111", "positions_angstrom": [[1.716, 0.105, 11.909], [8.219, 0.928, 9.0], [1.82, 5.714, 9.371], [2.651, 1.291, 7.045], [2.933, 9.688, 12.621], [8.071, 9.852, 11.977], [3.99, 8.567, 12.005], [8.625, 1.405, 5.936], [9.373, 7.977, 17.298], [2.862, 2.906, 6.976], [1.826, 6.92, 8.329], [10.411, 3.842, 5.886], [4.854, 0.243, 17.681], [6.499, 3.457, 7.209], [7.624, 4.631, 7.253], [4.256, 3.054, 6.054], [7.015, 5.874, 6.429], [8.949, 10.359, 5.513], [5.545, 9.042, 12.027], [7.37, 8.236, 5.388], [9.43, 0.09, 11.489], [3.783, 0.12, 7.083], [2.436, 4.272, 9.769], [3.461, 9.398, 6.052], [7.084, 8.593, 11.678], [7.291, 8.768, 8.594], [8.755, 1.414, 7.579], [9.511, 3.834, 10.717], [8.098, 3.823, 10.002], [3.566, 5.474, 12.459], [9.512, 1.659, 11.874], [9.659, 6.937, 18.503], [2.096, 7.242, 5.183], [6.136, 8.044, 7.704], [7.091, 1.838, 5.45], [2.45, 0.169, 22.577], [9.135, 4.276, 6.799], [0.604, 6.722, 5.67], [6.324, 7.329, 6.24], [3.176, 3.6, 8.434], [1.464, 1.663, 12.218], [0.262, 9.831, 12.044], [7.662, 2.287, 9.671], [7.843, 4.937, 8.817], [9.776, 2.42, 5.304], [7.302, 8.136, 10.107], [1.517, 8.393, 8.925], [1.421, 3.504, 6.469], [3.222, 7.095, 7.505], [6.024, 2.076, 15.79], [3.409, 7.758, 6.027], [8.639, 8.682, 7.635], [6.46, 3.474, 16.557], [4.869, 7.239, 5.518], [3.552, 8.328, 10.475], [10.0, 7.893, 5.405], [8.78, 8.806, 5.986], [2.064, 0.06, 10.324], [7.026, 10.352, 8.842], [6.744, 4.183, 10.946], [0.209, 2.775, 11.526], [5.322, 9.858, 15.113], [1.341, 3.277, 10.385], [5.224, 0.85, 6.858], [3.758, 9.966, 8.544], [2.274, 5.306, 13.433], [3.44, 4.793, 10.994], [0.204, 5.249, 5.049], [0.657, 6.54, 7.287], [2.694, 9.324, 9.538], [5.748, 2.313, 6.337], [9.38, 0.171, 9.848], [4.645, 9.646, 21.331], [5.851, 2.533, 26.191], [7.863, 2.519, 29.945], [8.502, 3.888, 25.05], [7.505, 5.486, 24.411], [4.882, 4.313, 25.787], [5.816, 8.653, 22.798], [0.435, 0.062, 24.101], [2.707, 9.004, 19.153], [2.613, 6.024, 29.939], [10.324, 7.789, 25.66], [10.305, 2.522, 29.888], [7.751, 8.707, 22.199], [7.865, 6.018, 29.94], [2.606, 9.523, 29.943], [10.258, 7.775, 27.931], [9.009, 7.771, 29.518], [4.214, 8.642, 24.202], [6.422, 9.519, 28.418], [0.599, 2.569, 26.215], [9.01, 0.768, 29.52], [1.025, 6.004, 26.331], [7.536, 4.266, 28.128], [6.461, 10.345, 23.8], [9.06, 9.356, 25.758], [3.757, 0.77, 29.518], [5.009, 0.769, 27.933], [7.538, 0.767, 28.132], [8.474, 3.922, 19.09], [5.009, 7.768, 27.931], [3.757, 7.772, 29.515], [3.759, 4.271, 29.52], [10.202, 0.768, 25.825], [6.056, 9.472, 26.338], [3.118, 6.013, 23.087], [1.173, 6.024, 28.412], [9.218, 7.306, 21.902], [0.83, 8.427, 21.124], [6.423, 6.018, 28.417], [7.537, 7.77, 28.13], [5.009, 4.27, 27.935], [10.26, 0.77, 27.932], [1.178, 9.577, 26.287], [10.306, 6.023, 29.885], [5.216, 7.693, 25.766], [6.664, 2.238, 13.133], [4.674, 1.839, 22.133], [2.287, 7.774, 28.124], [2.288, 0.774, 28.127], [10.285, 3.488, 20.006], [6.422, 2.516, 28.418], [8.623, 9.939, 23.791], [1.17, 9.524, 28.413], [0.277, 5.758, 21.536], [5.508, 0.681, 25.488], [10.301, 9.524, 29.887], [1.174, 2.522, 28.415], [2.612, 2.523, 29.944], [2.981, 4.143, 25.046], [3.612, 0.551, 25.175], [8.579, 1.141, 24.846], [6.224, 5.907, 26.3], [5.048, 9.519, 29.886], [9.01, 4.268, 29.515], [5.054, 2.519, 29.892], [5.055, 6.023, 29.891], [7.858, 9.52, 29.951], [2.288, 4.272, 28.128], [6.885, 0.03, 20.17], [10.182, 4.39, 25.811], [10.26, 4.268, 27.93], [2.272, 9.721, 24.504], [2.715, 2.232, 17.197], [5.782, 4.525, 24.112], [5.582, 6.997, 21.466], [3.921, 7.033, 12.589], [7.228, 6.198, 14.154], [9.033, 7.42, 19.884], [6.82, 4.713, 15.703], [5.097, 3.766, 17.525], [3.709, 6.3, 25.785], [8.587, 6.615, 15.056], [2.345, 5.795, 24.538], [0.786, 5.005, 24.086], [5.904, 0.31, 16.369], [3.066, 1.17, 20.012], [5.472, 5.786, 20.202], [0.838, 6.939, 18.655], [9.8, 8.147, 23.633], [0.19, 4.528, 15.543], [7.444, 7.346, 12.655], [8.221, 5.822, 22.599], [2.546, 4.457, 18.725], [4.895, 6.415, 18.755], [1.851, 7.781, 19.902], [0.194, 3.763, 12.917], [0.795, 9.841, 16.387], [9.034, 0.522, 21.94], [9.202, 1.057, 19.154], [3.709, 0.637, 21.465], [3.282, 3.792, 17.374], [7.364, 4.734, 13.256], [1.231, 4.074, 14.327], [2.815, 4.676, 15.977], [8.188, 1.032, 20.501], [7.404, 10.237, 16.868], [2.958, 6.716, 20.587], [4.754, 2.374, 11.376], [4.731, 4.485, 13.147], [10.286, 8.632, 15.811], [7.105, 5.182, 19.843], [6.522, 7.43, 24.262], [9.281, 5.426, 18.139], [1.915, 2.598, 14.645], [9.244, 9.31, 14.682], [7.623, 2.688, 20.666], [7.587, 3.023, 17.64], [1.709, 7.654, 24.547], [2.004, 3.495, 21.764], [9.049, 6.271, 25.628], [5.768, 6.817, 14.702], [5.824, 3.334, 12.221], [0.415, 4.002, 21.591], [4.576, 4.457, 20.672], [9.954, 3.203, 22.707], [0.765, 7.473, 15.08]]}, "structure_after_r2SCAN": {"cell_angstrom": [10.5, 10.5, 35.0], "elements": "Si Si O O O O Si Si O Si Si Si O O Si O O O O O Si Si Si O Si Si O O Si Si O Si O O O O O Si Si O O O O O O O O O O O Si O Si O O O Si O O O Si O O O O O O O O Si Si O O O O O Hf Hf Hf O O O Hf O O O O O Hf O Hf O Hf O O O O Hf O O Hf O Hf Hf Hf O O Hf Hf O Hf O O O O O Hf O O O O O Hf Hf Hf O Hf O Hf O O O O O O Hf O O O O O Hf O Hf O O O O Tc O O O O O Tc O Tc O Tc O O O O O O O Tc O O O O Tc Tc O Tc O Tc O O O O Tc O O O O O O O O O O O Tc Tc O O O", "tags": "111011101000100000101010100111110001000011100110010010100101111001100101112111111212122221212121122212221112112222121112212121122211112222221121111111111111111111111111111111111111111111111111111111", "positions_angstrom": [[1.72, 0.117, 11.924], [8.198, 0.961, 9.008], [1.874, 5.732, 9.395], [2.651, 1.291, 7.045], [2.944, 9.726, 12.622], [8.06, 9.955, 11.967], [4.01, 8.63, 11.993], [8.625, 1.405, 5.936], [9.415, 9.115, 17.864], [2.862, 2.906, 6.976], [1.826, 6.92, 8.329], [10.411, 3.842, 5.886], [5.645, 1.104, 18.169], [6.499, 3.457, 7.209], [7.624, 4.631, 7.253], [4.256, 3.054, 6.054], [7.015, 5.874, 6.429], [8.949, 10.359, 5.513], [5.551, 9.135, 11.974], [7.37, 8.236, 5.388], [9.438, 0.162, 11.496], [3.783, 0.12, 7.083], [2.57, 4.324, 9.797], [3.461, 9.398, 6.052], [7.091, 8.691, 11.645], [7.291, 8.768, 8.594], [8.755, 1.414, 7.579], [9.763, 3.738, 10.481], [8.25, 3.831, 9.982], [3.76, 5.537, 12.411], [9.568, 1.724, 11.892], [9.9, 8.15, 19.092], [2.096, 7.242, 5.183], [6.136, 8.044, 7.704], [7.091, 1.838, 5.45], [3.105, 0.971, 23.085], [9.135, 4.276, 6.799], [0.604, 6.722, 5.67], [6.324, 7.329, 6.24], [3.176, 3.6, 8.434], [1.497, 1.668, 12.298], [0.254, 9.873, 12.05], [7.656, 2.34, 9.681], [7.843, 4.937, 8.817], [9.776, 2.42, 5.304], [7.322, 8.166, 10.104], [1.514, 8.402, 8.911], [1.421, 3.504, 6.469], [3.222, 7.095, 7.505], [6.282, 3.152, 16.267], [3.409, 7.758, 6.027], [8.639, 8.682, 7.635], [6.556, 4.607, 17.004], [4.869, 7.239, 5.518], [3.527, 8.359, 10.484], [10.0, 7.893, 5.405], [8.78, 8.806, 5.986], [2.044, 0.08, 10.33], [7.026, 10.352, 8.842], [7.326, 4.36, 11.274], [0.325, 2.778, 11.516], [6.299, 10.833, 15.637], [1.597, 3.323, 10.566], [5.224, 0.85, 6.858], [3.758, 9.966, 8.544], [2.403, 5.271, 13.315], [3.664, 4.872, 10.939], [0.204, 5.249, 5.049], [0.657, 6.54, 7.287], [2.676, 9.344, 9.536], [5.748, 2.313, 6.337], [9.379, 0.239, 9.857], [5.584, 11.004, 22.027], [6.347, 3.505, 26.834], [8.383, 3.48, 30.596], [9.044, 4.862, 25.647], [8.028, 6.463, 25.083], [5.38, 5.294, 26.431], [6.361, 9.688, 23.532], [1.036, 1.026, 24.697], [2.864, 10.577, 19.951], [3.133, 6.984, 30.589], [10.849, 8.744, 26.318], [10.824, 3.483, 30.538], [8.261, 9.726, 22.871], [8.385, 6.978, 30.591], [3.126, 10.484, 30.593], [10.778, 8.735, 28.582], [9.529, 8.732, 30.168], [4.744, 9.607, 24.849], [6.942, 10.48, 29.068], [1.159, 3.555, 26.864], [9.53, 1.729, 30.17], [1.559, 6.956, 26.958], [8.055, 5.226, 28.779], [7.027, 11.327, 24.564], [9.636, 10.367, 26.403], [4.276, 1.731, 30.169], [5.528, 1.73, 28.584], [8.057, 1.727, 28.782], [8.805, 5.049, 19.538], [5.529, 8.729, 28.582], [4.276, 8.733, 30.166], [4.279, 5.232, 30.17], [10.826, 1.736, 26.46], [6.544, 10.427, 27.003], [3.584, 6.957, 23.664], [1.693, 6.985, 29.062], [9.659, 8.299, 22.56], [1.03, 9.559, 21.776], [6.943, 6.979, 29.067], [8.056, 8.731, 28.78], [5.528, 5.23, 28.585], [10.78, 1.731, 28.583], [1.738, 10.503, 26.917], [10.825, 6.984, 30.536], [5.73, 8.64, 26.434], [7.094, 2.588, 13.627], [5.102, 2.858, 23.485], [2.806, 8.735, 28.774], [2.808, 1.734, 28.777], [10.728, 4.63, 20.31], [6.942, 3.477, 29.069], [9.175, 10.956, 24.462], [1.69, 10.484, 29.063], [0.724, 6.801, 22.024], [5.957, 1.651, 26.205], [10.82, 10.484, 30.538], [1.693, 3.483, 29.065], [3.131, 3.484, 30.594], [3.484, 5.095, 25.645], [4.068, 1.496, 25.85], [9.249, 2.168, 25.445], [6.744, 6.867, 26.95], [5.567, 10.48, 30.536], [9.53, 5.228, 30.166], [5.573, 3.48, 30.542], [5.575, 6.984, 30.542], [8.378, 10.48, 30.601], [2.807, 5.233, 28.779], [7.93, 0.565, 20.416], [10.697, 5.351, 26.469], [10.779, 5.229, 28.58], [2.808, 10.649, 25.118], [2.878, 3.119, 17.885], [6.289, 5.534, 24.768], [5.97, 8.071, 22.118], [3.974, 7.114, 12.603], [7.27, 6.793, 14.368], [9.306, 8.462, 20.532], [6.785, 5.811, 16.037], [5.156, 4.869, 17.876], [4.231, 7.242, 26.374], [8.67, 7.415, 15.044], [2.822, 6.718, 25.128], [1.261, 5.956, 24.694], [6.63, 1.427, 16.864], [4.06, 2.614, 20.92], [5.9, 6.904, 20.827], [1.063, 8.473, 19.165], [10.302, 9.091, 24.303], [0.216, 5.049, 15.344], [7.48, 7.454, 12.606], [8.679, 6.809, 23.235], [2.587, 5.648, 18.787], [5.548, 7.641, 19.368], [2.09, 9.198, 20.474], [0.172, 3.818, 12.905], [0.747, 11.13, 16.887], [9.577, 1.457, 22.516], [10.449, 1.416, 19.889], [4.446, 1.793, 22.335], [3.352, 4.689, 17.655], [7.434, 5.146, 13.692], [1.208, 4.284, 14.261], [2.889, 5.152, 16.098], [9.118, 1.643, 20.863], [8.239, 11.791, 17.36], [3.252, 8.092, 20.967], [5.369, 2.664, 11.702], [4.94, 4.748, 13.228], [10.329, 9.816, 16.391], [7.475, 6.058, 20.638], [7.077, 8.442, 24.95], [9.643, 6.618, 18.705], [1.804, 2.891, 14.924], [9.308, 10.291, 15.145], [8.462, 3.274, 20.602], [7.762, 4.397, 18.051], [2.233, 8.58, 25.153], [2.405, 4.503, 22.153], [9.568, 7.229, 26.325], [5.926, 7.733, 14.693], [6.348, 3.668, 12.616], [0.841, 5.051, 21.926], [4.772, 5.718, 21.136], [10.312, 4.31, 23.012], [0.884, 8.64, 15.823]]}, "run_times": ["melt and quench of 2 cells with the learned potential PET-MAD, 64 runs (198 atoms): 2,517 to 8,341 s each on 4 vCPUs (AMD EPYC, Intel Xeon).", "r²SCAN relaxation, 91 runs (198 atoms): 390 to 1,770 s each on 16 vCPUs (AMD EPYC, Intel Xeon).", "HSE06 single point (198 atoms): 1,706 s on 16 vCPUs (AMD EPYC).", "r²SCAN relaxation, 2 runs (198 atoms): 1,779 to 1,845 s each on 16 vCPUs (AMD EPYC, Intel Xeon)."]}